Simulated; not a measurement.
{"formula": "SrRu2Ge2", "space_group": "Fddd", "property": "relaxed structure and formation energy", "method": {"name": "r²SCAN", "program": "dft", "known_error": "On alloys and other crystals with few anions or none in our tests, it missed measured formation enthalpies by 0.05 eV per atom and volumes by 1.5% on average. Its competing phases and elements may have used any of our builds. Put on one zero, their energies agreed within 0.13 meV per atom in nine of ten, but about one magnetic run in fifty ended in another state."}, "notes": ["A learned potential took the relaxation's first steps, and DFT finished it. No distortion of lower symmetry was looked for, except any that an order of spins or orbitals brings, so the crystal may be unstable against one.", "The hull is built from a list of measured and predicted phases of these elements, in the same method. Most of those were relaxed by a learned potential and then loosely by DFT, which in a few left the potential's cell as it was.", "In our tests the cohesive energies of 22 transition metals missed by 0.4 eV per atom on average, and a compound carries its elements' errors in proportion.", "The formation energy is relative to fcc Sr (ferromagnetic in r²SCAN, unlike the real metal; the moments lower that metal by about 8 meV per Sr atom), hcp Ru and diamond Ge."], "caution": "Some of these results are doubtful; see the notes after them.", "structure": {"origin_choice": 2, "cell": {"a": 6.151, "b": 10.396, "c": 12.822}, "sites": [["Sr", "8a", 0.125, 0.125, 0.125], ["Ru", "16g", 0.125, 0.125, 0.5047], ["Ge", "16f", 0.125, 0.4449, 0.125]], "relaxed_in": "r²SCAN", "before_relaxation": {"source": "a calculated one from the Alexandria database", "space_group": "Fddd", "origin_choice": 2, "cell": {"a": 6.144, "b": 10.483, "c": 13.011}, "sites": [["Sr", "8a", 0.125, 0.125, 0.125], ["Ru", "16g", 0.125, 0.125, 0.5055], ["Ge", "16f", 0.125, 0.4442, 0.125]]}}, "values": {"formation_energy_eV_per_atom": -0.55, "energy_above_hull_meV_per_atom": 0, "cohesive_energy_eV_per_atom": 4.98, "band_gap_eV": 0.0, "states_at_fermi_level_per_eV_per_atom": 0.2, "unenhanced_sommerfeld_coefficient_mJ_per_K2_per_mol_of_atoms": 0.48, "density_g_per_cm3": 7.05, "volume_Å3_per_atom": 20.5, "magnetic_order": "none", "dimensions_of_bonding": 3, "is_polar": false, "nearest_neighbours_Å": {"Ru–Ge": 2.38, "Sr–Ge": 3.33}, "neighbours": {"Sr": "10 Ge (2 at 3.33, 4 at 3.60 and 4 at 3.63 Å) and 8 Ru (4 at 3.44 and 4 at 3.45 Å)", "Ru": "4 Ge (2 at 2.38 and 2 at 2.43 Å), 3 Ru (2 at 3.02 and 1 at 3.08 Å) and 4 Sr (2 at 3.44 and 2 at 3.45 Å)", "Ge": "4 Ru (2 at 2.38 and 2 at 2.43 Å), 5 Sr (1 at 3.33, 2 at 3.60 and 2 at 3.63 Å) and 2 Ge at 3.40 Å"}, "lowest_mixture_of_other_formulas": [{"formula": "Sr3Ru4Ge4", "space_group": "I-43m", "share_of_atoms": 0.733, "formation_energy_eV_per_atom": -0.509, "structure_is_from": "Alexandria"}, {"formula": "Ru2Ge3", "space_group": "Pbcn", "share_of_atoms": 0.222, "formation_energy_eV_per_atom": -0.326, "structure_is_from": "the Materials Project"}, {"formula": "Ru", "share_of_atoms": 0.044}], "energy_above_that_mixture_meV_per_atom": -104}, "notes_on_the_results": {"notes": ["The states at the Fermi level are averaged over about 0.1 eV. Its bands overlap so little that this average may be what gives it most of them, so they and the Sommerfeld coefficient are only rough.", "Another structure of this formula, one from the Materials Project in space group I4/mmm, lies 3 meV per atom above the crystal, which counts as a tie, and its volume is about 6% smaller.", "The relaxed crystal is itself among the listed phases, one built by analogy with a form of BaRu₂Ge₂.", "No lower state came from starting with parallel spins.", "It has no gap, as the valence and conduction bands overlap, by at least 0.17 eV."]}, "run_times": {"relaxation_and_ground_state": ["The learned potential PET-MAD, first guess at the structure, which DFT may not use (10 atoms): 14 s on 4 vCPUs (AMD EPYC).", "r²SCAN single point, 5 runs (10 atoms): from 15 s (48 k-points, spin-polarised) to 32 s (432 k-points) on 4 vCPUs (AMD EPYC), summing to 1.8 min.", "r²SCAN relaxation (10 atoms, 180 k-points, 4 steps): 10 s on 16 vCPUs (AMD EPYC).", "r²SCAN single point with band energies, 2 runs (10 atoms, 245 k-points): 14 s (bands at 177 k-points) and 30 s (bands at 637 k-points) on 16 vCPUs (AMD EPYC).", "r²SCAN single point with band energies, 2 runs (10 atoms, 245 k-points): 19 s (bands at 22 k-points) and 29 s (bands at 49 k-points) on 4 vCPUs (AMD EPYC).", "Together these used 26 vCPU-minutes."]}}